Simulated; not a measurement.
{"formula": "Ba2PbAsP", "space_group": "P2_1/m", "property": "Bader charges", "method": {"name": "r²SCAN+rVV10, with Bader's analysis of the density", "program": "our DFT code", "known_error": "In our tests on over 100 crystals, our DFT code's and VASP's mean charges of an element differed by 0.01 e in the median, and by about 0.3 e at most, in perchlorates, where our DFT code's match a calculation with all the electrons."}, "notes": ["A Bader charge is not an oxidation state: in a salt it's usually smaller, and in an alloy it also counts how the atoms share the space.", "Our own script averages the atoms' charges, and gives any maximum of the density on a bond between two like atoms of a non-metal or metalloid to those atoms.", "The values leave out spin–orbit coupling.", "The remaining notes are on the crystal's structure and ground state.", "Without spin–orbit coupling, the gap in r²SCAN+rVV10 of a compound of Pb, Bi or Po can be far wider than the real one, as it is in PbTe and Bi₂Te₃."], "values": {"mean_charges_e": {"Ba": 1.32, "Pb": 0.28, "As": -1.39, "P": -1.54}, "mean_basin_volumes_Å3": {"Ba": 31.7, "Pb": 29.2, "As": 44.1, "P": 40.2}}, "structure": {"cell": {"a": 9.068, "b": 4.451, "c": 9.159, "beta": 99.89}, "sites": [["Ba", "2e", 0.1526, 0.25, 0.3857], ["Ba", "2e", 0.295, 0.25, 0.9053], ["Pb", "2e", 0.5176, 0.25, 0.3613], ["As", "2e", 0.6366, 0.25, 0.8206], ["P", "2e", 0.806, 0.25, 0.347]], "relaxed_in": "r²SCAN+rVV10", "starting_structure": "a calculated one from the Alexandria database"}, "ground_state": {"method": "r²SCAN+rVV10", "program": "our DFT code", "energy_above_hull_meV_per_atom": 59, "magnetic_order": "none"}, "notes_on_the_results": {"notes": ["The basins leave out 3% of the cell, where the density is under 0.001 electrons per bohr³."]}, "run_times": {"this_property": ["Our DFT code, r²SCAN+rVV10 single point with Bader charges (10 atoms, 120 k-points): 21 s on 16 vCPUs (Intel Xeon)."]}}